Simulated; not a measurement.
{"formula": "CaFe3O(PO4)3", "space_group": "P2_1/m", "property": "electronic permittivity and Born charges", "method": {"name": "HSE06 perturbation theory, with the ions held, on the structure from r²SCAN+U (U = 2.5 eV on Fe), in its magnetic order", "program": "dft", "known_error": "In our tests of HSE06 on 15 magnetic insulators, beside four in which it gave no value or didn't finish, the electronic permittivity was typically 6% from the measured one, and no crystal's mean error was much over 10%, except in two compounds of Eu, whose values were 20 and 51% too high."}, "notes": ["The indices and the reflectance, at normal incidence, hold well below the gap and above the vibrations, and the polarisability is by Clausius and Mossotti's relation. A single permittivity is a mean over directions, and the single index and the reflectance follow from the mean electronic permittivity. The principal indices are listed lowest first, and the birefringence is their spread.", "Tensors have x along a and y in the plane of a and b, and a Born tensor is that of the atom at its site's listed position, with a row for each direction of the field. An element's sites are numbered in the structure's order.", "The structure's stability wasn't tested in HSE06.", "The remaining notes are on the crystal's structure and ground state.", "In our tests on oxides, the gap in r²SCAN with a U missed measured ones by 0.5 eV on average, and was about as often too wide as too narrow.", "r²SCAN+U can choose the wrong magnetic order, or give one to a crystal that really has none."], "caution": "The crystal's structure or ground state is in some doubt; see the notes after the results.", "values": {"electronic_permittivity": 3.38, "refractive_index": 1.84, "principal_refractive_indices": [1.81, 1.844, 1.859], "birefringence": 0.05, "reflectance_below_the_gap": 0.087, "electronic_polarisability_Å3_per_formula_unit": 25.3, "electronic_permittivity_tensor": [[3.36, 0, 0.06], [0, 3.46, 0], [0.06, 0, 3.32]], "born_charges_e": [{"site": "Ca", "mean": 2.58, "tensor": [[2.5, 0, 0.08], [0, 2.5, 0], [0.07, 0, 2.75]]}, {"site": "Fe1", "mean": 3.87, "tensor": [[3.74, 0.2, -0.1], [0.04, 4.86, 0.8], [-0.12, 0.32, 3.0]]}, {"site": "Fe2", "mean": 3.82, "tensor": [[3.94, 0, -0.13], [0, 3.81, 0], [0.63, 0, 3.72]]}, {"site": "Fe3", "mean": 3.7, "tensor": [[3.01, 0, 0.06], [0, 4.02, 0], [0.14, 0, 4.06]]}, {"site": "P1", "mean": 4.02, "tensor": [[4.06, 0, 0.49], [0, 4.17, 0], [-1.05, 0, 3.82]]}, {"site": "P2", "mean": 3.74, "tensor": [[4.31, 0, -0.14], [0, 3.57, 0], [-0.81, 0, 3.34]]}, {"site": "P3", "mean": 4.02, "tensor": [[3.43, 0, -0.18], [0, 3.87, 0], [-0.18, 0, 4.76]]}, {"site": "O1", "mean": -1.78, "tensor": [[-3.15, 0, -0.57], [0, -1.06, 0], [0, 0, -1.14]]}, {"site": "O2", "mean": -2.38, "tensor": [[-2.21, 0, -1.01], [0, -2.98, 0], [-1.11, 0, -1.94]]}, {"site": "O3", "mean": -1.93, "tensor": [[-1.87, 0, 0.76], [0, -1.13, 0], [1.11, 0, -2.77]]}, {"site": "O4", "mean": -1.85, "tensor": [[-2.54, 0, -0.1], [0, -1.07, 0], [-0.09, 0, -1.94]]}, {"site": "O5", "mean": -2.09, "tensor": [[-2.17, 0, -0.12], [0, -1.15, 0], [-0.16, 0, -2.96]]}, {"site": "O6", "mean": -1.99, "tensor": [[-1.16, 0, 0.75], [0, -1.12, 0], [0.92, 0, -3.69]]}, {"site": "O7", "mean": -1.98, "tensor": [[-1.69, 0, -0.73], [0, -1.88, 0], [-0.89, 0, -2.35]]}, {"site": "O8", "mean": -1.9, "tensor": [[-2.33, -0.67, 0.59], [-0.62, -2.11, 0.16], [0.67, 0.25, -1.28]]}, {"site": "O9", "mean": -1.99, "tensor": [[-1.07, -0.01, -0.26], [-0.07, -3.11, 0.5], [0.02, 0.45, -1.8]]}, {"site": "O10", "mean": -1.98, "tensor": [[-1.7, 0.29, 0.15], [0.46, -2.98, -0.25], [0.09, -0.21, -1.25]]}]}, "structure": {"cell": {"a": 7.563, "b": 6.343, "c": 10.166, "beta": 99.98}, "sites": [["Ca", "2e", 0.3407, 0.25, 0.8043], ["Fe", "2a", 0, 0, 0], ["Fe", "2e", 0.3504, 0.25, 0.2016], ["Fe", "2e", 0.7862, 0.25, 0.436], ["P", "2e", 0.217, 0.25, 0.4895], ["P", "2e", 0.6824, 0.25, 0.1124], ["P", "2e", 0.7359, 0.25, 0.7613], ["O", "2e", 0.0257, 0.25, 0.4085], ["O", "2e", 0.1236, 0.25, 0.093], ["O", "2e", 0.3502, 0.25, 0.3938], ["O", "2e", 0.4928, 0.25, 0.0306], ["O", "2e", 0.6387, 0.25, 0.2562], ["O", "2e", 0.7874, 0.25, 0.6238], ["O", "2e", 0.9132, 0.25, 0.8669], ["O", "4f", 0.211, 0.549, 0.9055], ["O", "4f", 0.2479, 0.0606, 0.5865], ["O", "4f", 0.3797, 0.5616, 0.213]], "relaxed_in": "r²SCAN+U (U = 2.5 eV on Fe)", "starting_structure": "a measured one from the Crystallography Open Database"}, "ground_state": {"method": "r²SCAN+U", "program": "dft", "energy_above_hull_meV_per_atom": 0, "magnetic_order": "ferrimagnetic", "kind_of_order_is_decided_in_this_method": false}, "notes_on_the_results": {"notes": ["The remaining notes are on the crystal's structure and ground state.", "The magnetic order is undecided, since the lowest states are too close to rank with confidence."]}, "run_times": {"this_property": ["HSE06 single point (40 atoms, 12 k-points, spin-polarised): 68 s on 16 vCPUs (AMD EPYC).", "HSE06 DFPT permittivity and Born charges with their ground state (40 atoms, 12 k-points, further k-points of its own for the field's response, spin-polarised): 9.6 min on 32 vCPUs (AMD EPYC).", "Together these used 5.4 vCPU-hours."]}}